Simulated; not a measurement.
{"formula": "MgB2", "space_group": "P6/mmm", "property": "a calculation that gave no result", "of": {"calculation": "a search for hops in a learned potential", "settings": {"ion": "B", "by": "vacancy"}}, "method": {"name": "a search for hops in a learned potential, for the crystal as relaxed in r²SCAN", "program": "UPET 0.3.1, and the DFT code"}, "structure": {"cell": {"a": 3.068, "c": 3.514}, "sites": [["Mg", "1a", 0, 0, 0], ["B", "2d", "1/3", "2/3", 0.5]], "relaxed_in": "r²SCAN", "starting_structure": "a measured one from the Crystallography Open Database"}, "ground_state": {"method": "r²SCAN", "program": "dft", "energy_above_hull_meV_per_atom": 0, "magnetic_order": "none"}, "notes_on_the_results": {"notes": ["No barrier is given for B by vacancies in all three directions, since the search in the learned potential failed to reach the saddle of a hop that may decide the barrier, and a second search, in PET-OMat, gave no sound path either. So DFT had no sound path to calculate. The search ran in the learned potential PET-MAD, in a supercell of 54 atoms that repeats every 8.8 Å, with the crystal's lattice held. The vacancy and its saddles were then relaxed again in a cell of 324 atoms (15.0 Å), whose energies are given. Energies are counted from the vacancy's lowest form. The lowest hops are one of 1.77 Å along ⟨1 −1 0⟩, with its saddle at 1.61 eV; one of 3.54 Å along ⟨1 −1 0⟩, at 2.78 eV. Of 6 candidate hops, 2 were followed to a saddle. Halfway along, and roughly relaxed by the potential in the smaller cell, one hop whose saddle wasn't reached lies at 4.65 eV. The search broke down there, so that is no result. Its band had its highest image at 10.77 eV when given up, which is no result either. The search was then repeated with PET-OMat as the potential. Halfway along, and roughly relaxed by the potential in the smaller cell, one hop whose saddle wasn't reached lies at 4.75 eV. The search broke down there, so that is no result. Its band had its highest image at 41.29 eV when given up, which is no result either. Every barrier, place, length and energy here, but the perfect crystal's, comes from structures that the learned potential relaxed and DFT didn't. Fixed settings of the search for hops, unless a run says otherwise: BFGS relaxes the defect's forms to 0.015 eV/Å or for 150 steps, whichever comes first. A band starts with 5 to 9 images between its ends, and has springs of 1 eV/Å² and the improved tangent. FIRE moves it to 0.3 eV/Å or for 25 steps, and then, with its top image climbing and looser limits for the others, to 0.04 eV/Å or for 80 steps. A band that passes a resting place is split there. A top image that hasn't settled is then moved on its own, by BFGS. A hop is given up if its ends relax to other places, if over 0.12 eV/Å is left on its top image, or if an atom jumps over 2.2 Å between images. In a larger cell BFGS relaxes each form and saddle to 0.01 eV/Å or for 110 steps, with a saddle kept from moving along its band. Any band still running 120 minutes into the search is stopped, and so is any relaxation at 180 minutes. In the supercell the potential has 1.80 eV for the saddle that limits its own easiest path, and on the same structures, with no atom moved, a second potential, PET-OMat, has 1.87 eV."]}, "run_times": {"this_calculation": ["The learned potential PET-MAD, relaxations and nudged elastic bands for a vacancy's hops (53 atoms, at least 2 paths, minima and saddles relaxed again with 323 atoms): 8.5 min on 16 vCPUs (AMD EPYC).", "The learned potential PET-OMat, relaxations and nudged elastic bands for a vacancy's hops (53 atoms, at least 2 paths, minima and saddles relaxed again with 323 atoms): 7.5 min on 16 vCPUs (AMD EPYC).", "Together these used 4.3 vCPU-hours."]}}